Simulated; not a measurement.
{"molecule": "NbO(NH2)3", "what": "The cross section and rate for the ionisation of triamidooxoniobium by electrons, with its polarisability, in the gas", "formula": "H6N3NbO", "ligands": {"NH2": "amido"}, "about": "Each species is calculated as one molecule in vacuum, in its lowest form found. Molecules are chosen to fill series, and some have never been made.", "series": ["The ions of MO(NH2)3, in the gas", "The ions of Nb(O)X3, in the gas", "The ions of NbO(NH2)ₙ, in the gas"], "method": {"structure": "The lowest form found of the neutral, a singlet, from starts that the learned potential OrbMol-v2 proposed. It was relaxed in ωB97X-D3(BJ), in PySCF.", "cross_section": "The binary-encounter-Bethe (BEB) model of Kim and Rudd (Phys. Rev. A 50, 3954), a formula with no fitted constant, on the binding and kinetic energies of Hartree–Fock orbitals from PySCF 2.15.1. Those are in def2-TZVP. The level with the largest share (100%) of the orbital that ωB97X-D3(BJ)'s ion lacks is moved to ωB97M-V's vertical ionisation energy, as is any that lies above that, and the others keep Hartree–Fock's energies, which are often too deep. The rates depend strongly on those levels, so they're rougher than the peak. It's the total over all the ions that a collision gives, but leaves out excitation followed by autoionisation. Orbitals of like energies are listed together. Atoms beyond Ne have that basis uncontracted, and SBKJC core potentials, after Huo and Kim (Chem. Phys. Lett. 319, 576). Ionisation from those cores is left out.", "on_G₀W₀'s_levels": "The same sum, on ωB97X-D3(BJ)'s orbitals in that basis, with their binding energies from PySCF's G₀W₀ (density-fitted, by analytic continuation), and with no level moved. Each estimates a band of the photoelectron spectrum, without spin–orbit coupling, though beyond about 20 eV a real band often breaks up into satellites. Levels that DFT puts deeper than 40 eV only keep DFT's energies, and are marked so. A level's make-up is Löwdin's, in the free atoms' orbitals.", "dipole_and_polarisability": "ωB97M-V without its VV10 term, in PySCF, with all electrons in x2c-TZVPPall and diffuse functions. The polarisability is the electronic part alone, from the dipole in small static fields."}, "checks_against_measurements": ["On 1 measured peak cross section of a transition metal's compound, BEB on Hartree–Fock's levels is off by 0.30 Å² (2.0%), but that is too few to judge. BEB on G₀W₀'s levels is off by 9.7%.", "The rates, and the cross sections away from the peak, aren't checked.", "On 23 measured first photoelectron bands of transition metals' compounds (mostly closed shells), G₀W₀ is off by a mean of 0.25 eV (2.6%) and at most 0.7 eV, which passes the limit of 5% that was set beforehand. Their deeper levels aren't checked.", "On 16 measured polarisabilities (of hydrides, halides, three metallocenes and OsO4), ωB97M-V is off by a mean of 0.31 Å³ (3.6%), which passes the limit of 6% that was set beforehand, as do its trends. It had no case like this one, so this counts as unchecked."], "doubts": ["Some of these results are doubtful; see the notes after them."], "vertical_ionisation_energy_eV": {"ωB97M-V": 8.99, "PBE0-D3(BJ)": 8.62, "r²SCAN-D4": 8.39, "B2GP-PLYP-D3(BJ)": 8.82, "CCSD(T)": 8.87}, "Hartree–Fock_orbitals_[binding_eV,kinetic_eV,electrons]": [[10.1, 42.2, 2, "moved to the ionisation energy"], [11.5, 38.2, 4], [13.0, 53.0, 4], [13.6, 63.1, 2], [15.2, 43.9, 6], [17.7, 35.1, 6], [30.0, 50.9, 6], [32.1, 81.3, 2], [47.5, 45.5, 4], [48.7, 45.3, 2], [77.1, 31.0, 2], [422.7, 601.9, 6], [558.9, 794.6, 2]], "BEB_cross_section_Å²": {"10 eV": 0.144, "12 eV": 0.512, "15 eV": 1.67, "20 eV": 4.34, "30 eV": 8.3, "50 eV": 11.8, "70 eV": 12.9, "100 eV": 12.9, "200 eV": 10.6, "500 eV": 6.44, "1000 eV": 3.96}, "its_peak": {"eV": 83, "Å²": 13.0}, "BEB_rate_coefficient_for_Maxwellian_electrons_m³_per_s": {"kT = 2 eV": {"value": 3.1e-16, "with_the_methods'_highest_and_lowest_ionisation_energies": [3.1e-16, 4.1e-16]}, "kT = 3 eV": {"value": 2.4e-15, "with_the_methods'_highest_and_lowest_ionisation_energies": [2.4e-15, 2.8e-15]}, "kT = 5 eV": {"value": 1.6e-14, "with_the_methods'_highest_and_lowest_ionisation_energies": [1.6e-14, 1.7e-14]}, "kT = 10 eV": {"value": 8.4e-14, "with_the_methods'_highest_and_lowest_ionisation_energies": [8.4e-14, 8.8e-14]}}, "on_G₀W₀'s_levels": {"G₀W₀_levels_[binding_eV,kinetic_eV,electrons,make-up]": [[9.0, 43.9, 2, "100% N 2p"], [10.3, 39.7, 4, "82% N 2p"], [11.6, 54.0, 4, "63% O 2p"], [11.9, 64.5, 2, "71% O 2p"], [13.5, 45.2, 6, "61% N 2p"], [16.4, 35.8, 6, "63% N 2p, 30% H 1s"], [25.8, 51.8, 6, "61% N 2s, 29% H 1s"], [26.2, 82.6, 2, "78% O 2s"], [42.0, 45.2, 4, "96% Nb 4p", "DFT's"], [42.9, 45.0, 2, "90% Nb 4p", "DFT's"], [67.3, 31.1, 2, "95% Nb 4s", "DFT's"], [391.4, 601.4, 6, "100% N 1s", "DFT's"], [522.4, 793.8, 2, "100% O 1s", "DFT's"]], "BEB_cross_section_Å²": {"10 eV": 0.135, "12 eV": 0.843, "15 eV": 2.66, "20 eV": 5.93, "30 eV": 10.4, "50 eV": 14.2, "70 eV": 15.2, "100 eV": 15.0, "200 eV": 12.2, "500 eV": 7.33, "1000 eV": 4.48}, "its_peak": {"eV": 79, "Å²": 15.3}, "BEB_rate_coefficient_for_Maxwellian_electrons_m³_per_s": {"kT = 2 eV": 4.6e-16, "kT = 3 eV": 3.5e-15, "kT = 5 eV": 2.2e-14, "kT = 10 eV": 1.1e-13}, "agreement": "Its first level, at 9.02 eV, is within 1% of ωB97M-V's vertical ionisation energy. Its peak is 17% above that on Hartree–Fock's levels, and its rate at kT = 3 eV is 45% above theirs."}, "in_ωB97M-V": {"dipole_moment_D": 3.43, "mean_polarisability_Å³": 10.9}, "atoms_in_ωB97X-D3(BJ)_Å": "Nb 0.000 0.000 0.000; O 0.724 0.800 -1.302; N -0.470 1.347 1.386; H -0.295 2.336 1.289; H -0.903 1.163 2.279; N 1.301 -1.319 0.725; H 1.148 -1.951 1.497; H 2.230 -1.453 0.353; N -1.635 -0.924 -0.656; H -2.281 -1.468 -0.102; H -1.943 -0.904 -1.617", "notes_on_the_results": {"doubts": ["NbO(NH2)3 keeps 1 imaginary mode, of up to 79i cm⁻¹, which pushing the atoms that way didn't remove.", "In the reference determinant of B2GP-PLYP-D3(BJ), NbO(NH2)3⁺ at the neutral's structure is a mixture of spins (⟨S²⟩ is 0.95, against 0.75 for a pure doublet), which makes B2GP-PLYP-D3(BJ) less sure."]}, "run_times": ["ωB97X-D3(BJ) relaxations of a neutral species, with its vibrations, and its single points in four functionals and with spin–orbit coupling, and its ions at that structure, its Hartree–Fock orbitals and its dipole in small fields, in PySCF (11 atoms): 682 s on 8 vCPUs (AMD EPYC).", "ωB97X-D3(BJ) single points of a neutral and its cation, with the neutral's Hartree–Fock orbitals and G0W0 levels, in PySCF (11 atoms): 54 s on 4 vCPUs (AMD EPYC)."]}